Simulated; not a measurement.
{"formula": "CaCuSF", "space_group": "P4/nmm", "property": "point defect", "of": {"defect": "La on Ca's site"}, "method": {"name": "HSE06 supercell at one k-point, with the atoms held where r²SCAN left them after a search in PBEsol, and corrected for its size", "program": "VASP 6.6.1, with our DFT code for the band gap and the permittivities, and pydefect 0.10.1 for the correction"}, "notes": ["Charges from +1 to −1 were calculated, in a supercell of 64 atoms whose images lie 10.7 Å apart. There, at one mean-value k-point, away from Γ, VASP relaxed nine defect structures with PBEsol, and then, with r²SCAN, the best at each charge that the defect held. A relaxation stops, often at its first step in the second functional, once it is predicted to gain under 4 meV more in the first or 8 meV in the second, and that gain is counted. One that runs out of steps may have up to 50 meV left. The size correction (after Kumagai and Oba) uses a static permittivity of 12.2 to 14.8 by axis.", "VASP then ran HSE06 on four of the defect's structures and on the perfect cell, with the atoms held. Those are the states that were stable in r²SCAN or might become so, with any other spin that lay lowest in PBEsol but that neither of the two could hold, and the hybrid hasn't tested any other charge. The valence-band top is the perfect cell's highest level, moved by r²SCAN's step from its k-point to the true top, and the gap of 2.9 eV is HSE06's by our DFT code.", "Where La has a partly filled d or f shell, its levels are less sure, since its structures and spins come from semilocal functionals, and a hybrid too can misplace such a shell.", "Only the nearest neighbours are listed, so longer bonds may be left out.", "The remaining notes are on the crystal's structure and ground state.", "r²SCAN puts Cu's and Ag's filled d levels too high, so such a compound's gap is typically 0.6 to 1.1 eV too narrow, and can close."], "caution": "Some of these results are doubtful; see the notes after them.", "values": {"host_band_gap_eV": 2.9, "stable_charges": null, "transition_levels": [{"charges": "+1/0", "above_valence_band_eV": null, "below_conduction_band_eV": null}]}, "structure": {"origin_choice": 2, "cell": {"a": 3.784, "c": 8.382}, "sites": [["Ca", "2c", 0.25, 0.25, 0.3402], ["Cu", "2a", 0.75, 0.25, 0], ["S", "2c", 0.25, 0.25, 0.8247], ["F", "2b", 0.75, 0.25, 0.5]], "relaxed_in": "r²SCAN", "starting_structure": "a calculated one, made by putting other elements into a structure from the Materials Project or the Crystallography Open Database and relaxing it with the learned potential PET-OMat"}, "ground_state": {"method": "r²SCAN", "program": "our DFT code", "energy_above_hull_meV_per_atom": 3, "magnetic_order": "none"}, "notes_on_the_results": {"notes": ["The study in r²SCAN has these doubts. At a charge of 0 the electron settles on La, whose empty 4f levels r²SCAN puts too low, so that charge's energy and levels aren't settled. The hybrid ran only on its structures, so a level beside a charge of 0 isn't settled here either.", "As the Fermi level rises through the gap, the defect's charge seems to go from +1 to 0. (+1/0) isn't settled: at a charge of 0, the study in r²SCAN, with self-interaction taken out, traps its electron, and the hybrid binds it less than that study does, and by under 0.6 eV if at all, on a structure from that study. It isn't known whether the defect can turn negative.", "Counting from the valence-band top, the study from r²SCAN's energies, in the same gap, has (+1/0) at 2.56 eV. That study's energy at a charge of 0 isn't plain r²SCAN's, whose self-interaction tends to spread a carrier. The trapped electron's energy is taken from its orbital, as calculated in the same structure without that carrier. Not all of that study's levels are settled.", "At a charge of +1, it has 4 F at 2.42 Å and 4 S at 2.95 to 3.00 Å, where Ca had 4 F at 2.32 Å and 4 S at 3.01 Å.", "With self-interaction taken out, the study in r²SCAN traps an electron 0.34 eV from the conduction-band bottom, at a charge of 0. Methods can differ by half an eV or more on such a carrier, even on one structure.", "These further numbers aren't settled. A state at a charge of 0 isn't counted, since a carrier is bound less than in r²SCAN with its self-interaction taken out. If it is counted, then by HSE06's own states, at +1, 0 and −1, (+1/0) lies 0.09 eV below the conduction-band bottom.", "No starting structure put a second electron into the first one's distortion, so a state with two may lie lower than any here, which would deepen its level or add one.", "HSE06 often makes so wide a gap too narrow, by a few tenths of an eV or, in the widest, by over 2 eV, so levels may lie further from one edge or both than is given, and one just inside the true gap may be missed."], "on_the_method": {"known_error": "Twenty donors' levels were 0.13 eV from measured ones on average, but the eight deeper than 0.1 eV were 0.3 off and the worst 1.2."}}, "run_times": {"this_property": ["Our DFT code, r²SCAN single point (8 atoms, 72 k-points): 7 s on 4 vCPUs (AMD EPYC).", "Our DFT code, HSE06 single point (8 atoms, 72 k-points): 14 s on 16 vCPUs (AMD EPYC).", "Our DFT code, r²SCAN single point with band energies (8 atoms, 144 k-points, bands at 4 k-points): 9 s on 4 vCPUs (AMD EPYC).", "Our DFT code, r²SCAN DFPT Γ-point phonons, permittivity and Born charges with their ground state (8 atoms, 128 k-points, further k-points of its own for the field's response): 27 s on 16 vCPUs (AMD EPYC).", "pydefect, finite-size charge corrections, 15 runs: 1 to 3 s each on 4 vCPUs (AMD EPYC), summing to 32 s.", "Its runs, timed or not, include those on the perfect crystal, and the semilocal search for the defect's structures."]}}